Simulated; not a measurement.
{"formula": "Ba2BiO4", "space_group": "I4/mmm", "property": "Bader charges", "method": {"name": "r²SCAN, with Bader's analysis of the density", "program": "our DFT code", "known_error": "In our tests on over 100 crystals, our DFT code's and VASP's mean charges of an element differed by 0.01 e in the median, and by about 0.3 e at most, in perchlorates, where our DFT code's match a calculation with all the electrons."}, "notes": ["Sites are numbered by element in the order of the structure's list, and are given only where an element's atoms differ by 0.05 e or more.", "A Bader charge is not an oxidation state: in a salt it's usually smaller, and in an alloy it also counts how the atoms share the space.", "Our own script averages the atoms' charges, and gives any maximum of the density on a bond between two like atoms of a non-metal or metalloid to those atoms.", "Electrons between the atoms, as in an electride, count as an atom's unless the density has a maximum there.", "The values leave out spin–orbit coupling."], "caution": "The crystal's structure or ground state is in some doubt; see the notes after the results.", "values": {"mean_charges_e": {"Ba": 1.56, "Bi": 2.18, "O": -1.32}, "charges_of_unlike_sites_e": {"O1": -1.29, "O2": -1.36}, "mean_basin_volumes_Å3": {"Ba": 25.2, "Bi": 14.1, "O": 16.0}}, "structure": {"cell": {"a": 4.36, "c": 13.517}, "sites": [["Ba", "4e", 0, 0, 0.353], ["Bi", "2a", 0, 0, 0], ["O", "4c", 0, 0.5, 0], ["O", "4e", 0, 0, 0.1662]], "relaxed_in": "r²SCAN", "starting_structure": "a calculated one from the Open Quantum Materials Database"}, "ground_state": {"method": "r²SCAN", "program": "our DFT code", "energy_above_hull_meV_per_atom": 8, "magnetic_order": "none"}, "notes_on_the_results": {"notes": ["The remaining notes are on the crystal's structure and ground state.", "The crystal lies 8 meV per atom above another structure of this formula, one built by analogy with a form of Sr₂IrO₄, in space group P1.", "By the formula's charges, its Bi has a partly filled s shell, so in the real crystal those ions may split into two valences and open a gap. In our tests BaBiO₃, SrBiO₃ and BiO₂ were metals with one Bi site, but had gaps in lower forms with two."]}, "run_times": {"this_property": ["Our DFT code, r²SCAN single point with Bader charges (7 atoms, 800 k-points): 15 s on 4 vCPUs (AMD EPYC)."]}}